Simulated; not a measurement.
{"formula": "CaAs4", "space_group": "P4_12_12", "property": "electric field gradients and quadrupole couplings", "method": {"name": "r²SCAN+rVV10", "program": "dft", "known_error": "In our tests on 74 crystals, 83 quadrupole couplings of various elements lay typically 10% from the measured ones, and within 25% four times in five, though small ones can be far off."}, "notes": ["The gradients are for atoms at rest. Vzz is the tensor's principal value of largest size. A coupling is the size of eQVzz/h, for the isotope's tabulated quadrupole moment Q (Stone, IAEA, INDC(NDS)-0833, 2021). A site's number counts its element's sites in the structure's order.", "The remaining notes are on the crystal's structure and ground state.", "The gap in r²SCAN+rVV10 is typically 20 to 30% too narrow, by our tests."], "structure": {"cell": {"a": 5.671, "c": 16.673}, "sites": [["Ca", "4a", 0.208, 0.208, 0], ["As", "8b", 0.0045, 0.0916, 0.6237], ["As", "8b", 0.0852, 0.6796, 0.7994]], "relaxed_in": "r²SCAN+rVV10", "starting_structure": "a guess, made by putting other elements into another crystal's structure, and relaxing or resizing it with learned potentials"}, "values": {"sites": {"Ca": {"Vzz_1e21_V_per_m2": 3.68, "asymmetry": 0.07, "isotope": "43Ca", "quadrupole_coupling_size_MHz": 3.63, "highest_NQR_line_MHz": 0.778}, "As1": {"Vzz_1e21_V_per_m2": -32.5, "asymmetry": 0.53, "Vzz_axis": "at 86° to its shortest bond (to As)", "isotope": "75As", "quadrupole_coupling_size_MHz": 244, "highest_NQR_line_MHz": 128}, "As2": {"Vzz_1e21_V_per_m2": -17.8, "asymmetry": 0.16, "Vzz_axis": "at 61° to its shortest bond (to As)", "isotope": "75As", "quadrupole_coupling_size_MHz": 134, "highest_NQR_line_MHz": 67.2}}}, "ground_state": {"method": "r²SCAN+rVV10", "program": "dft", "energy_above_hull_meV_per_atom": 47, "magnetic_order": "none"}, "notes_on_the_results": {"notes": ["By Löwdin's projections, As1's p orbital along the axis of Vzz holds 1.61 electrons, and the two across it 1.03 each on average; As2's p orbital along the axis of Vzz holds 1.33 electrons, and the two across it 0.97 each on average. These counts move charge from anions to cations, so they compare only between sites with like neighbours, and to about 0.03 electron. In our tests such counts followed large changes of a gradient, but not always those of about 10%."]}, "run_times": {"this_property": ["r²SCAN+rVV10 single point with electric field gradients (20 atoms, 100 k-points): 19 s on 16 vCPUs (AMD EPYC).", "r²SCAN+rVV10 single point (20 atoms, 100 k-points): 20 s on 16 vCPUs (Intel Xeon).", "Together these used 10 vCPU-minutes."]}}